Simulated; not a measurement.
{"formula": "Ag3ZnGa12", "space_group": "P4/mmm", "property": "orbital make-up of the electronic states", "method": {"name": "r²SCAN, with Löwdin's projections of the states", "program": "our DFT code", "known_error": "In our tests on 61 crystals, our DFT code and VASP agreed within 0.05 eV on a centre and 1 point on a share nine times in ten, but another choice of orbitals often changes a share by 10 to 60% of itself, and typically moves a centre by 0.1 eV, or by 0.3 for an early metal's d and 0.7 for a metal's p."}, "notes": ["Our DFT code projects the states on free atoms' orbitals, made orthogonal by Löwdin's method, and our own script averages over energy, so counts and shares are approximate.", "A shell's centre is the mean energy of the middle 80% of its filled states, over all its element's atoms, and its marks are the means around their 10% and 90% points. Its count includes its share of the bonds, so a formally empty shell has one too.", "In our tests against measurement (in arXiv:1505.05245 and arXiv:2007.11150), r²SCAN put the d states of Zn and Cd 1.6 to 3.2 eV too high.", "Energies are from the Fermi level, and states are counted down to −12 eV, or −17 for Zn 3d, Ga 4s and Ga 4p. A shell may have gaps between its marks, so its centre is a mean and needn't be a level. Weight in a distant band can pull a mark far out, and the centre too.", "Densities of states are of both spins, and are converged to about 5%, except beside narrow peaks and in dips. Those at the Fermi level are averaged over about 0.1 eV, so beside a steep edge they take in its tail.", "The rest of the states lies in shells that aren't named, such as most elements' outer s, or in no orbital, as between the atoms. Most metals' empty p shells aren't projected on, so their neighbours' counts and shares take in part of that weight."], "structure": {"cell": {"a": 4.126, "c": 16.389}, "sites": [["Ag", "1a", 0, 0, 0], ["Ag", "2g", 0, 0, 0.2546], ["Zn", "1b", 0, 0, 0.5], ["Ga", "1c", 0.5, 0.5, 0], ["Ga", "1d", 0.5, 0.5, 0.5], ["Ga", "2h", 0.5, 0.5, 0.2499], ["Ga", "4i", 0, 0.5, 0.1265], ["Ga", "4i", 0, 0.5, 0.3775]], "relaxed_in": "r²SCAN", "starting_structure": "a calculated one from the Alexandria database"}, "values": {"filled_shells": {"Ag 4d": {"electrons_per_atom": 9.7, "centre_eV": -5.3, "lower_mark_eV": -6.3, "upper_mark_eV": -3.8}, "Zn 3d": {"electrons_per_atom": 10.0, "centre_eV": -7.71, "lower_mark_eV": -8.0, "upper_mark_eV": -7.3}, "Ga 4s": {"electrons_per_atom": 1.3, "centre_eV": -5.48, "lower_mark_eV": -10.0, "upper_mark_eV": -0.9}, "Ga 4p": {"electrons_per_atom": 2.0, "centre_eV": -4.33, "lower_mark_eV": -9.0, "upper_mark_eV": -0.7}}, "states_at_the_fermi_level_per_eV_per_atom": 0.36, "mean_states_per_eV_per_atom_in_ranges_from_the_fermi_level": {"−1.5 to 0 eV": 0.34, "−0.3 to 0 eV": 0.36, "0 to 0.3 eV": 0.36, "0 to 1.5 eV": 0.34}, "shares_at_the_fermi_level_percent": {"Ga 4p": 59, "Ga 4s": 28, "Ag 4d": 4, "the rest": 10}, "states_at_the_fermi_level_per_eV_per_atom_of_its_element": {"Ag 4d": 0.07, "Zn 3d": 0.011, "Ga 4s": 0.13, "Ga 4p": 0.28}}, "ground_state": {"method": "r²SCAN", "program": "our DFT code", "energy_above_hull_meV_per_atom": 149, "magnetic_order": "none"}, "notes_on_the_results": {"notes": ["Within 1.5 eV of the Fermi level the density of states, per eV and atom and averaged over about 0.1 eV, is highest (0.40) at −0.35 eV. Within 1.5 eV of the Fermi level it is lowest (0.30) at −0.95 eV."]}, "run_times": {"this_property": ["Our DFT code, r²SCAN single point with density of states (16 atoms, 243 k-points, 1,024-point k-mesh for the density of states): 32 s on 16 vCPUs (Intel Xeon)."]}}